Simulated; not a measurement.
{"formula": "Dy2CdS4", "space_group": "Fd-3m", "property": "large polarons", "method": {"name": "r²SCAN+rVV10, by Fröhlich's model and Feynman's solution of it, from the band masses, the Born charges and the vibrations at Γ, with the response to a field in r²SCAN", "program": "our DFT code", "known_error": "In our tests on six simple semiconductors and halides, the electrons' coupling lay within 20% of the value that follows from measurements in five (listed by Devreese, arXiv:cond-mat/0004497) and was half of it in CuCl (whose measured phonon we took from memory), and holes, edges of d or f bands and compounds of Pb, Bi or Po weren't tested; none of those tests used our PAW files with 4f in the core."}, "notes": ["With 4f held in the core, the band edges are those of the other electrons, and the real crystal may have a 4f level between them.", "Masses are in electron masses, at the polar phonons' energy from each band edge, and α is the Fröhlich coupling. The model leaves out short-range forces, which can trap a carrier whatever its α.", "The remaining notes are on the crystal's structure and ground state.", "Dy is calculated as trivalent, with its 4f electrons held in the core, so their moment and levels are left out. Its PAW file is pslibrary's, regenerated with an added f projector that was set by agreement with VASP.", "The gap in r²SCAN+rVV10 is typically 20 to 30% too narrow, by our tests."], "caution": "Some of these results are doubtful; see the notes after them.", "structure": {"origin_choice": 2, "cell": {"a": 11.189}, "sites": [["Dy", "16c", 0, 0, 0], ["Cd", "8b", 0.375, 0.375, 0.375], ["S", "32e", 0.2433, 0.2433, 0.2433]], "relaxed_in": "r²SCAN+rVV10", "starting_structure": "a calculated one from the Materials Project"}, "values": {"electron_frohlich_coupling": 1.02, "electron_polaron_binding_meV": 37, "electron_polaron_mass_m_e": 0.31, "hole_frohlich_coupling": 1.95, "hole_polaron_binding_meV": 72, "hole_polaron_mass_m_e": 1.6, "mean_longitudinal_polar_phonon_meV": 36}, "ground_state": {"method": "r²SCAN+rVV10", "program": "our DFT code", "energy_above_hull_meV_per_atom": 16, "magnetic_order_without_4f_moments": "none"}, "notes_on_the_results": {"notes": ["ε∞ is 5.64 and ε₀ is 13.3, and 1/ε∞ − 1/ε₀, as a mean over directions, is 0.102. The longitudinal polar modes that screen most lie between 29 and 41 meV.", "Electrons, at Γ: the conductivity mass is 0.26, and α uses ⟨√m⟩² = 0.26. Summed over the polar modes, α is 1.02, and with a mean phonon of 36 meV the length √(ħ/2mω) is 20.4 Å. The polaron is bound by 36.8 meV, and its mass is 0.31.", "Holes, at Γ: the conductivity mass is 1.1, and α uses ⟨√m⟩² = 0.95, over 3 bands. Summed over the polar modes, α is 1.95, and with a mean phonon of 36 meV the length √(ħ/2mω) is 10.6 Å. The polaron is bound by 71.8 meV, and its mass is 1.6. The bands' mixing, which is left out, would make the polaron heavier. By direction and band, the masses run from about 0.22 to 2.8 or more, so one mass stands for them only roughly.", "With so narrow a calculated gap, ε∞ and a light band's mass can be far off, and the polarons' values with them."]}, "run_times": {"this_property": ["Our DFT code, r²SCAN+rVV10 finite-difference Γ-point phonons with their ground state (14 atoms, 4×4×4 k-mesh): 2.0 min on 16 vCPUs (AMD EPYC).", "Our DFT code, r²SCAN DFPT permittivity and Born charges with their ground state (14 atoms, 4×4×4 k-mesh, 6×6×6 k-mesh for the field's response in a reduced basis): 2.8 min on 16 vCPUs (AMD EPYC).", "Our DFT code, r²SCAN+rVV10 single point with band energies (14 atoms, 3×3×3 k-mesh, bands at 49 k-points): 8 s on 16 vCPUs (AMD EPYC).", "Together these used 79 vCPU-minutes."]}}